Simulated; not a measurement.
{"formula": "C14H9IN4O2", "space_group": "P-1", "property": "orbital make-up of the electronic states", "method": {"name": "r²SCAN+rVV10, with Löwdin's projections of the states", "program": "our DFT code", "known_error": "In our tests on 61 crystals, our DFT code and VASP agreed within 0.05 eV on a centre and 1 point on a share nine times in ten, but another choice of orbitals often changes a share by 10 to 60% of itself, and typically moves a centre by 0.1 eV, or by 0.3 for an early metal's d and 0.7 for a metal's p."}, "notes": ["Our DFT code projects the states on free atoms' orbitals, made orthogonal by Löwdin's method, and our own script averages over energy, so counts and shares are approximate.", "A shell's centre is the mean energy of the middle 80% of its filled states, over all its element's atoms, and its marks are the means around their 10% and 90% points. Its count includes its share of the bonds, so a formally empty shell has one too.", "Energies are from the valence-band top, and states are counted down to −12 eV. A shell may have gaps between its marks, so its centre is a mean and needn't be a level. Weight in a distant band can pull a mark far out, and the centre too.", "The shares of the highest filled and the lowest empty state are means over any states that are degenerate with them. Those within 0.3 eV can differ, since a flatter band nearby can outweigh that state.", "The rest of the states lies in shells that aren't named, such as most elements' outer s, or in no orbital, as between the atoms.", "These states are calculated without spin–orbit coupling, which would split I 5p."], "caution": "Some of these results are doubtful; see the notes after them.", "structure": {"cell": {"a": 8.308, "b": 8.608, "c": 9.912, "alpha": 85.77, "beta": 71.69, "gamma": 71.13}, "sites": [["C", "2i", 0.0078, 0.1003, 0.1557], ["C", "2i", 0.0111, 0.7094, 0.6675], ["C", "2i", 0.0446, 0.2359, 0.1919], ["C", "2i", 0.0884, 0.9805, 0.7404], ["C", "2i", 0.1073, 0.7936, 0.5664], ["C", "2i", 0.1484, 0.9271, 0.5995], ["C", "2i", 0.1887, 0.4499, 0.09], ["C", "2i", 0.2727, 0.4781, 0.9511], ["C", "2i", 0.3414, 0.7303, 0.9838], ["C", "2i", 0.3544, 0.605, 0.895], ["C", "2i", 0.4155, 0.8528, 0.9274], ["C", "2i", 0.4447, 0.6039, 0.7498], ["C", "2i", 0.4831, 0.2716, 0.3045], ["C", "2i", 0.4966, 0.1452, 0.2176], ["H", "2i", 0.0157, 0.3943, 0.3653], ["H", "2i", 0.0567, 0.0603, 0.0454], ["H", "2i", 0.1172, 0.085, 0.7701], ["H", "2i", 0.1651, 0.5109, 0.1888], ["H", "2i", 0.2247, 0.9871, 0.5164], ["H", "2i", 0.2744, 0.7324, 0.0971], ["H", "2i", 0.4017, 0.9506, 0.9972], ["H", "2i", 0.4431, 0.0464, 0.2609], ["H", "2i", 0.4545, 0.507, 0.681], ["O", "2i", 0.116, 0.6318, 0.3874], ["O", "2i", 0.2631, 0.8061, 0.3301], ["N", "2i", 0.138, 0.3176, 0.082], ["N", "2i", 0.1669, 0.74, 0.4177], ["N", "2i", 0.1874, 0.2655, 0.9443], ["N", "2i", 0.2678, 0.3622, 0.8665], ["I", "2i", 0.3652, 0.2765, 0.5265]], "relaxed_in": "r²SCAN+rVV10", "starting_structure": "a measured one from the Crystallography Open Database"}, "values": {"filled_shells": {"C 2p": {"electrons_per_atom": 2.8, "centre_eV": -4.95, "lower_mark_eV": -9.6, "upper_mark_eV": -1.1}, "H 1s": {"electrons_per_atom": 0.7, "centre_eV": -6.12, "lower_mark_eV": -9.9, "upper_mark_eV": -3.5}, "O 2p": {"electrons_per_atom": 4.3, "centre_eV": -3.96, "lower_mark_eV": -8.7, "upper_mark_eV": -1.7}, "N 2p": {"electrons_per_atom": 2.8, "centre_eV": -5.42, "lower_mark_eV": -10.3, "upper_mark_eV": -1.2}, "I 5p": {"electrons_per_atom": 4.9, "centre_eV": -1.39, "lower_mark_eV": -4.1, "upper_mark_eV": -0.3}}, "shares_within_0.3_eV_of_the_valence_band_top_percent": {"C 2p": 60, "I 5p": 27, "N 2p": 11, "O 2p": 1, "the rest": 1}, "shares_within_0.3_eV_of_the_conduction_band_bottom_percent": {"O 2p": 41, "C 2p": 31, "N 2p": 25, "I 5p": 1, "the rest": 3}, "shares_of_the_highest_filled_state_percent": {"C 2p": 67, "N 2p": 21, "I 5p": 11, "the rest": 1}, "shares_of_the_lowest_empty_state_percent": {"O 2p": 41, "C 2p": 31, "N 2p": 25, "the rest": 3}}, "ground_state": {"method": "r²SCAN+rVV10", "program": "our DFT code", "energy_above_hull_meV_per_atom": 403, "magnetic_order": "none"}, "notes_on_the_results": {"notes": ["What a shell has below the lowest energy that is counted, as in the 2s bands of N, O and F, is left out, so its count can be short. That limit may run through a band here, so the marks and centres of N 2p may depend on it.", "The remaining notes are on the crystal's structure and ground state.", "Its volume ends 6% smaller than in the measured structure from which it began. The calculation leaves out thermal and zero-point expansion.", "In our tests on crystals of molecules, so narrow a gap in r²SCAN+rVV10 was typically 25 to 40% narrower than HSE06's, which may itself be too narrow."]}, "run_times": {"this_property": ["Our DFT code, r²SCAN+rVV10 single point with density of states (60 atoms, 36 k-points, 336-point k-mesh for the density of states): 4.9 min on 16 vCPUs (Intel Xeon)."]}}